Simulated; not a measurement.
{"formula": "RbBa2CeBr8", "space_group": "P2/m", "property": "effective masses", "method": {"name": "r²SCAN+U without spin–orbit coupling or phonons, as the bare bands' conductivity masses, averaged over each edge's carriers at 300 K", "program": "The DFT code and BoltzTraP2 26.3.1"}, "notes": ["A carrier's mass is the harmonic mean over directions.", "The distance to the next band is the least at one k-point, among the states within 0.1 eV of the edge.", "A density-of-states mass is that of one band with both spins which would hold as many carriers.", "The moments are held in their order, which a real crystal may have lost at 300 K. Another order, even of nearly the same energy, can halve or double a heavy mass.", "Values are capped at 50 mₑ. A heavier mass is only rough, and the interpolation's noise can make it far too light.", "These masses can depend strongly on the U, and with the same U two codes differed by a quarter in one of our tests. Real carriers in such a crystal may hop as small polarons, which are left out.", "Coordinates of k are in the reciprocal axes of the conventional cell.", "The remaining notes are on the crystal's structure and ground state.", "In our tests on UO₂, CeO₂ and CeF₃, the gap in r²SCAN+U was about 1 to 3 eV too narrow (against the measured gaps in Chen and Kaltsoyannis, J. Phys. Chem. C 126, 11426, 2022; Lukens et al., Chemical Science, 2023; and Itoh et al., Journal of Luminescence, 2009).", "r²SCAN+U can choose the wrong magnetic order, or give one to a crystal that really has none."], "caution": "Some of these results are doubtful; see the notes after them.", "structure": {"cell": {"a": 7.237, "b": 9.956, "c": 7.139, "beta": 90.71}, "sites": [["Rb", "1a", 0, 0, 0], ["Ba", "2l", 0.5, 0.249, 0.5], ["Ce", "1b", 0, 0.5, 0], ["Br", "2m", 0.254, 0, 0.3868], ["Br", "2n", 0.2382, 0.5, 0.3432], ["Br", "4o", 0.2384, 0.2868, 0.8624]], "relaxed_in": "r²SCAN+U (U = 1 eV on Ce)", "starting_structure": "a calculated one from the Alexandria database"}, "values": {"electron_mass_mₑ": "over 50", "electron_masses_by_direction_mₑ": {"at 5° from [101]": "over 50", "at 4° from [10−1]": "over 50", "along b": "over 50"}, "electron_density_of_states_mass_mₑ": 20, "effective_density_of_conduction_states_at_300_K_per_cm3": 2.3e+21, "conduction_bottom_at": "zone-boundary point k = (0.5, 0.5, 0)", "distance_to_the_next_conduction_band_of_its_spin_eV": 0.0, "distance_to_the_conduction_bottom_of_the_other_spin_eV": 0.87, "hole_mass_mₑ": "over 50", "hole_masses_by_direction_mₑ": {"along c": "over 50", "along a": "over 50", "along b": "over 50"}, "hole_density_of_states_mass_mₑ": 18, "effective_density_of_valence_states_at_300_K_per_cm3": 1.8e+21, "valence_top_at": "Γ", "distance_to_the_next_valence_band_of_its_spin_eV": 0.93, "distance_to_the_valence_top_of_the_other_spin_eV": 0.93}, "ground_state": {"method": "r²SCAN+U", "program": "dft", "energy_above_hull_meV_per_atom": 80, "magnetic_order": "ferromagnetic", "kind_of_order_is_decided_in_this_method": false}, "notes_on_the_results": {"notes": ["Electrons, whose edge lies at the zone-boundary point k = (0.5, 0.5, 0): 65 mₑ at 5° from [101], 110 at 4° from [10−1] and 740 along b, with a harmonic mean of 120. Their density-of-states mass, that of one band with both spins which would hold as many carriers as all their valleys do, is 20.2 mₑ. At the edge's own wavevector, the next band of its spin lies 0.02 eV higher. Among the states within 0.1 eV of the edge, that vertical distance falls to zero. The other spin's edge lies about 0.87 eV higher.", "The valence band comes within 0.02 eV of its top at the zone-boundary point k = (0.5, 0.5, 0) too.", "Holes, whose edge lies at Γ: 11000 mₑ along c, 50000 along a and over 100000 along b, with a harmonic mean of 26000. Their band comes within 0.02 eV of that edge at the zone-boundary point k = (0.5, 0.5, 0), where the gap counts as direct. Their density-of-states mass, that of one band with both spins which would hold as many carriers as all their valleys do, is 17.5 mₑ. At the edge's own wavevector, the next band of its spin lies 0.95 eV lower. Among the states within 0.1 eV of the edge, that vertical distance falls to about 0.93 eV. The other spin's edge lies about 0.93 eV lower.", "HSE06 puts the conduction bottom at zone-boundary point k = (0, 0.5, 0), so the electrons' masses may differ from these.", "HSE06 puts the valence top at zone-boundary point k = (0.5, 0, −0.5), so the holes' masses may differ from these.", "The gap of these bands, 2.13 eV, is well under HSE06's, 4.14, so their edges may be other states than the real ones, or have other shapes.", "The conduction band may be cerium's 4f, which r²SCAN misplaces.", "The interpolation failed our checks on a uniform k-mesh of 96 points, so these masses are from one of 256, with any finer points near the band edges.", "The remaining notes are on the crystal's structure and ground state.", "Started from a learned potential's guess instead, DFT relaxes the crystal into another form, with space group Pmmm and 37.31 Å³ per atom, which is 29 meV per atom lower, and which the energy above the hull doesn't count.", "The magnetic order is undecided, since the lowest states are too close to rank with confidence. The spins lie 7.1 Å or more apart and hardly couple, so they would be paramagnetic at all but the lowest temperatures."], "on_the_method": {"known_error": "We have no test on magnets or on bands as narrow as its electrons' and holes', whose masses depend strongly on the functional and the U, and whose real carriers often hop as small polarons."}}, "run_times": {"this_property": ["r²SCAN+U single point with band energies, 8 runs (12 atoms, 90 k-points, spin-polarised): from 49 s (bands at 86 k-points) to 2.7 min (bands at 320 k-points) on 16 vCPUs (Intel Xeon), summing to 14 min.", "BoltzTraP2, band interpolation and Boltzmann transport, 2 runs (12 atoms, 4 bands): 2 s (36 irreducible k-points) and 2 s (156 irreducible k-points) on 4 vCPUs (AMD EPYC).", "Together these used 3.6 vCPU-hours."]}}